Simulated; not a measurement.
{"material": "amorphous SiO₂/largely crystalline HfO₂ with an oxide layer of P, at 3.6×10¹⁴ cations/cm²", "family": "thinner and thicker dipole layers between amorphous silica and largely crystalline hafnia", "design": {"dopant": "P", "codopant": null, "share": 50, "cations": 4}, "added_cations_1e14_per_cm2": {"P": 3.63}, "method": "Learned potentials made this structure. NEP89 quenched the two films, and PET-MAD relaxed them, and then, with every mass set to 25 u, melted the middle of the stack at 5000 K, held it at 3200 K for 4.5 ps, cooled it to 1400 K in 9 ps and then to 100 K, and relaxed it. r²SCAN at 500 eV (PAW, Γ point, dipole correction) then relaxed it for up to 12 steps, towards 0.12 eV/Å. Atoms tagged 0 stayed where the potentials put them, and those tagged 2 moved as one body. The undoped stacks' and crystalline oxides' values were calculated beforehand in the DFT code, with the same PAW files. A threshold shift is the vacuum step of a blank, which is the same stack with a layer of HfO₂, less this stack's. In trials with P alone, at eight cations a cell, no chain of bonds joined the silica to the hafnia in 3 of 16 cells. The shift of such a cell is that of two separate faces with the oxide between them, and not of a bonded gate stack. The blank's layer has as many cations as this one. What HSE06 adds to the blank is taken from a blank with eight. No cell was tested for whether bonds still join the silica to the hafnia.", "check_against_measurements": "At this dose the method failed its check. With La, Al and Y, mean shifts from the blank were 0.165 V off, where predicting no shift gives 0.166, though the three came out in the measured order. From the stack with no layer, which wasn't the check's zero, they were 0.05 V off. The measured values were interpolated or scaled from other doses, and the other elements and quantities are unchecked at this one. No measured shift was compared for P.", "limits": "There is no silicon channel, gate metal or fixed charge, and the layer was put at the interface by hand. The potentials have no explicit long-range electrostatics. PET-MAD's energies favour large dipoles more than r²SCAN's do, so it probably exaggerates differences between layers. The slab's free faces can set its gap. The melt's height is fixed by an assumed volume for each oxide, which the added thickness mostly repeats.", "note": "This is one small glass. Its step scatters from glass to glass by 0.6 to 1.2 V, depending on the layer, so only the mean of many is a prediction. A state's shares are as the DFT code divides it among the atoms, and another division would give other shares.", "zero_of_the_shifts": "The blank only adds HfO₂ to HfO₂, which should shift nothing, yet its vacuum step lies 0.21 ± 0.05 V from that of the stack with no layer, for an unknown cause. So the zero of these shifts is unsure by about that much, and those from the blank were mostly more negative than the measured ones.", "threshold_shift_of_all_cells_V": {"mean": -0.43, "standard_error": 0.091, "cells": 123, "mean_from_the_stack_with_no_layer": -0.207}, "r2SCAN": {"vacuum_step_hafnia_less_silica_eV": -0.578, "slab_gap_eV": 3.78, "highest_filled_state_shares": {"Si": 0.0, "O": 0.96, "Hf": 0.04, "P": 0.0}, "lowest_empty_state_shares": {"Si": 0.0, "O": 0.46, "Hf": 0.54, "P": 0.0}, "threshold_shift_V": -0.967, "largest_force_left_eV_per_angstrom": 0.092, "dopants": {"P": {"effective_coordination_number": 3.98, "oxygen_bond_angstrom": 1.536, "share_of_its_oxygens_on_Si": 0.12, "share_of_its_oxygens_on_Hf": 0.88}}, "Si_O_Si_bridges": 44, "oxygens_on_one_Si": 8, "O_O_bonds": 0}, "structure_from_the_learned_potentials": {"cell_angstrom": [10.5, 10.5, 29.0], "elements": "Si O Si Si Si O O O O Si O O Si O O O O O Si O O Si O O Si Si O Si O Si O O O O Si O O Si O Si O O O Si Si O Si Si Si O Si O O O Si O O O O O O O O Si O O O O O Si O O O Hf Hf Hf Hf Hf Hf O Hf O Hf O O O O O Hf Hf O O O O Hf O O O Hf O O O O O Hf O O O O Hf Hf Hf Hf O O O O O O O O Hf O Hf O O O Hf O O O O Hf O O O O Hf O Hf O O Hf O P O O O P P O O O O P O O O", "tags": "11110110001110111110001100100110001001000111100100111100011001000011011112122121111121212221122221111212121121221211221111211221112211222222122211111111111111", "positions_angstrom": [[8.619, 8.693, 12.08], [9.058, 10.204, 12.402], [5.895, 7.644, 11.963], [2.26, 7.24, 9.781], [8.864, 7.868, 6.638], [10.307, 1.889, 12.0], [1.551, 6.002, 10.61], [5.533, 2.681, 6.975], [7.373, 4.471, 6.335], [2.384, 2.802, 9.191], [5.764, 9.085, 15.392], [9.253, 3.879, 10.615], [4.92, 4.868, 12.033], [10.433, 10.126, 8.866], [4.095, 9.964, 10.53], [8.712, 1.107, 10.095], [8.704, 8.434, 10.499], [3.323, 1.828, 10.03], [7.721, 7.469, 9.642], [9.747, 3.645, 5.686], [7.304, 3.575, 8.78], [9.928, 2.061, 6.067], [5.822, 6.12, 12.532], [2.476, 10.128, 12.802], [4.35, 5.27, 9.095], [6.373, 3.944, 7.486], [2.286, 8.305, 10.981], [0.784, 9.171, 7.854], [3.167, 4.187, 8.976], [1.79, 5.5, 12.15], [0.861, 4.195, 12.313], [6.188, 0.344, 5.957], [8.029, 0.079, 7.802], [1.421, 7.861, 8.54], [0.117, 3.28, 11.228], [2.064, 2.247, 7.728], [4.922, 0.519, 8.309], [6.057, 1.96, 12.343], [10.311, 8.581, 6.717], [8.949, 4.845, 6.468], [3.718, 6.763, 9.175], [1.208, 6.478, 13.366], [7.16, 8.38, 12.679], [8.523, 4.516, 9.334], [4.578, 0.828, 9.878], [1.906, 10.106, 7.171], [2.13, 1.106, 6.594], [8.882, 1.165, 11.705], [5.07, 1.144, 6.809], [5.334, 5.141, 7.827], [3.33, 9.26, 11.76], [4.509, 8.336, 12.399], [5.735, 1.444, 10.823], [7.958, 5.905, 9.905], [7.746, 10.481, 6.196], [3.649, 1.097, 6.011], [9.071, 6.394, 5.963], [5.135, 4.858, 10.433], [5.604, 0.961, 13.525], [9.815, 1.931, 7.696], [0.899, 1.515, 5.596], [7.689, 2.018, 12.348], [9.45, 4.824, 8.025], [9.256, 0.728, 8.634], [8.181, 7.773, 8.123], [7.981, 8.925, 5.756], [3.348, 5.174, 12.398], [5.426, 3.448, 12.601], [8.751, 1.072, 5.479], [6.37, 8.653, 16.805], [6.246, 7.72, 10.336], [1.013, 2.995, 9.949], [1.808, 6.714, 19.789], [7.136, 9.138, 23.092], [7.145, 0.565, 18.991], [8.886, 6.554, 21.993], [5.384, 1.302, 21.99], [3.441, 2.625, 16.324], [5.384, 6.552, 21.994], [3.816, 6.013, 17.854], [7.25, 7.078, 19.029], [10.3, 1.684, 14.73], [8.582, 5.539, 16.506], [9.682, 7.61, 12.665], [1.883, 10.433, 23.461], [1.825, 1.075, 19.893], [0.139, 5.146, 21.514], [9.464, 6.014, 14.6], [0.135, 9.141, 23.092], [1.884, 6.552, 21.997], [0.132, 10.395, 21.508], [2.128, 1.895, 17.636], [9.676, 1.441, 17.107], [3.633, 10.39, 21.506], [0.135, 3.889, 23.094], [7.136, 2.415, 21.702], [1.882, 2.739, 23.518], [8.429, 5.412, 18.491], [5.994, 0.636, 15.452], [2.761, 1.972, 14.608], [7.469, 7.394, 16.877], [8.886, 7.99, 23.52], [7.832, 9.082, 19.285], [5.384, 10.431, 23.463], [0.328, 1.849, 18.73], [0.136, 7.671, 21.702], [6.678, 4.678, 16.778], [1.637, 10.032, 15.84], [8.883, 10.432, 23.467], [3.466, 0.519, 18.75], [8.886, 1.303, 21.992], [3.635, 9.138, 23.091], [9.741, 9.184, 19.934], [1.885, 7.992, 23.521], [5.294, 0.848, 19.679], [5.513, 8.217, 18.108], [7.137, 10.388, 21.507], [3.634, 7.665, 21.705], [2.993, 9.122, 18.562], [6.992, 10.177, 17.177], [0.212, 9.379, 18.336], [1.487, 0.608, 14.256], [0.134, 2.423, 21.7], [0.959, 8.401, 16.722], [9.192, 7.146, 19.931], [7.136, 7.665, 21.703], [8.882, 5.181, 23.464], [3.73, 7.397, 19.253], [9.077, 0.876, 19.763], [10.209, 6.717, 17.267], [5.385, 2.739, 23.517], [3.631, 5.138, 21.511], [0.094, 5.613, 19.053], [10.439, 3.647, 19.126], [7.132, 5.139, 21.509], [3.634, 2.416, 21.703], [5.383, 5.18, 23.466], [3.633, 3.887, 23.094], [8.886, 2.74, 23.52], [1.882, 1.304, 21.989], [3.154, 4.628, 15.84], [5.385, 7.99, 23.517], [7.135, 3.887, 23.092], [1.885, 5.182, 23.473], [6.042, 3.351, 17.172], [9.118, 3.594, 15.955], [0.111, 8.214, 14.85], [1.56, 4.967, 17.684], [2.684, 5.622, 16.891], [10.354, 7.033, 13.932], [6.991, 2.366, 17.899], [4.377, 0.775, 16.874], [7.907, 1.42, 15.314], [5.573, 2.72, 15.784], [9.225, 2.059, 15.765], [4.713, 3.438, 17.914], [2.274, 6.972, 16.257], [5.498, 6.626, 19.934]]}, "structure_after_r2SCAN": {"cell_angstrom": [10.5, 10.5, 29.0], "elements": "Si O Si Si Si O O O O Si O O Si O O O O O Si O O Si O O Si Si O Si O Si O O O O Si O O Si O Si O O O Si Si O Si Si Si O Si O O O Si O O O O O O O O Si O O O O O Si O O O Hf Hf Hf Hf Hf Hf O Hf O Hf O O O O O Hf Hf O O O O Hf O O O Hf O O O O O Hf O O O O Hf Hf Hf Hf O O O O O O O O Hf O Hf O O O Hf O O O O Hf O O O O Hf O Hf O O Hf O P O O O P P O O O O P O O O", "tags": "11110110001110111110001100100110001001000111100100111100011001000011011112122121111121212221122221111212121121221211221111211221112211222222122211111111111111", "positions_angstrom": [[8.687, 8.742, 12.078], [8.88, 10.304, 12.376], [5.998, 7.584, 11.973], [2.281, 7.269, 9.772], [8.864, 7.868, 6.638], [10.32, 1.939, 12.001], [1.568, 6.034, 10.58], [5.533, 2.681, 6.975], [7.373, 4.471, 6.335], [2.384, 2.802, 9.191], [6.752, 9.182, 15.424], [9.29, 3.918, 10.598], [4.959, 4.837, 12.016], [10.433, 10.126, 8.866], [4.256, 9.885, 10.429], [8.723, 1.148, 10.073], [8.781, 8.412, 10.508], [3.328, 1.796, 10.013], [7.768, 7.475, 9.652], [9.747, 3.645, 5.686], [7.304, 3.575, 8.78], [9.928, 2.061, 6.067], [5.876, 6.064, 12.524], [2.79, 10.27, 12.674], [4.35, 5.27, 9.095], [6.373, 3.944, 7.486], [2.372, 8.336, 10.97], [0.784, 9.171, 7.854], [3.167, 4.187, 8.976], [1.852, 5.532, 12.105], [0.846, 4.294, 12.32], [6.188, 0.344, 5.957], [8.029, 0.079, 7.802], [1.421, 7.861, 8.54], [0.134, 3.328, 11.25], [2.064, 2.247, 7.728], [4.922, 0.519, 8.309], [6.159, 1.997, 12.371], [10.311, 8.581, 6.717], [8.949, 4.845, 6.468], [3.718, 6.763, 9.175], [1.445, 6.636, 13.265], [7.301, 8.226, 12.697], [8.524, 4.521, 9.331], [4.615, 0.828, 9.882], [1.906, 10.106, 7.171], [2.13, 1.106, 6.594], [8.894, 1.26, 11.677], [5.07, 1.144, 6.809], [5.334, 5.141, 7.827], [3.502, 9.242, 11.686], [4.624, 8.31, 12.394], [5.73, 1.428, 10.893], [7.974, 5.91, 9.907], [7.746, 10.481, 6.196], [3.649, 1.097, 6.011], [9.071, 6.394, 5.963], [5.162, 4.843, 10.414], [6.022, 0.998, 13.633], [9.815, 1.931, 7.696], [0.899, 1.515, 5.596], [7.759, 2.237, 12.238], [9.45, 4.824, 8.025], [9.256, 0.728, 8.634], [8.181, 7.773, 8.123], [7.981, 8.925, 5.756], [3.386, 5.131, 12.34], [5.426, 3.428, 12.622], [8.751, 1.072, 5.479], [7.4, 8.797, 16.835], [6.302, 7.73, 10.347], [1.047, 3.02, 9.988], [2.894, 6.844, 19.725], [8.257, 9.29, 23.032], [8.253, 0.704, 18.97], [10.007, 6.706, 21.933], [6.505, 1.455, 21.93], [4.356, 2.806, 16.248], [6.505, 6.704, 21.934], [4.851, 6.358, 17.638], [8.318, 7.242, 19.064], [11.153, 1.83, 14.685], [9.413, 5.589, 16.555], [9.939, 7.913, 12.702], [3.004, 10.585, 23.401], [2.893, 1.306, 19.826], [1.26, 5.298, 21.454], [9.8, 6.234, 14.563], [1.256, 9.293, 23.033], [3.005, 6.705, 21.937], [1.253, 10.547, 21.448], [3.042, 2.029, 17.493], [10.559, 1.556, 17.074], [4.754, 10.542, 21.446], [1.256, 4.041, 23.034], [8.257, 2.568, 21.642], [3.004, 2.891, 23.458], [9.367, 5.548, 18.531], [6.853, 0.733, 15.447], [3.616, 2.115, 14.583], [8.489, 7.543, 16.917], [10.007, 8.142, 23.46], [8.973, 9.243, 19.237], [6.505, 10.583, 23.403], [1.355, 1.996, 18.65], [1.257, 7.823, 21.642], [7.517, 4.824, 16.858], [2.527, 10.021, 15.743], [10.004, 10.584, 23.407], [4.563, 0.743, 18.769], [10.007, 1.455, 21.932], [4.756, 9.291, 23.031], [10.879, 9.304, 19.881], [3.006, 8.145, 23.461], [6.414, 1.012, 19.654], [6.587, 8.414, 18.175], [8.258, 10.541, 21.447], [4.755, 7.817, 21.645], [4.172, 9.365, 18.745], [7.984, 10.336, 17.166], [1.301, 9.382, 18.243], [2.311, 0.759, 14.317], [1.256, 2.575, 21.64], [1.719, 8.403, 16.526], [10.321, 7.284, 19.864], [8.257, 7.818, 21.643], [10.003, 5.333, 23.404], [4.816, 7.565, 19.219], [10.202, 1.01, 19.712], [11.163, 6.684, 17.164], [6.506, 2.891, 23.457], [4.752, 5.29, 21.451], [1.189, 5.744, 18.995], [11.456, 3.796, 19.013], [8.254, 5.292, 21.449], [4.755, 2.568, 21.643], [6.504, 5.332, 23.407], [4.755, 4.039, 23.034], [10.008, 2.892, 23.46], [3.003, 1.457, 21.929], [4.198, 4.816, 15.735], [6.506, 8.142, 23.457], [8.256, 4.039, 23.032], [3.006, 5.334, 23.413], [6.942, 3.455, 17.199], [9.968, 3.696, 15.916], [0.586, 8.381, 14.827], [2.675, 5.129, 17.637], [3.711, 5.829, 16.765], [10.661, 7.261, 13.89], [7.951, 2.516, 17.884], [5.313, 0.909, 16.817], [8.776, 1.528, 15.241], [6.508, 2.865, 15.784], [10.076, 2.165, 15.736], [5.603, 3.486, 17.94], [3.142, 7.096, 16.074], [6.557, 6.729, 19.886]]}, "run_times": ["melt and quench of 2 cells with the learned potential PET-MAD, 64 runs (158 atoms): 2,179 to 6,415 s each on 4 vCPUs (AMD EPYC, Intel Xeon).", "r²SCAN relaxation, 128 runs (158 atoms): 103 to 735 s each on 16 vCPUs (AMD EPYC, Intel Xeon).", "HSE06 single point, 4 runs (158 atoms): 361 to 470 s each on 16 vCPUs (AMD EPYC)."]}